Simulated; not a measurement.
{"formula": "NbCuGeSi", "space_group": "P4/nmm", "property": "Bader charges", "method": {"name": "r²SCAN, with Bader's analysis of the density", "program": "our DFT code", "known_error": "In our tests on over 100 crystals, our DFT code's and VASP's mean charges of an element differed by 0.01 e in the median, and by about 0.3 e at most, in perchlorates, where our DFT code's match a calculation with all the electrons."}, "notes": ["A Bader charge is not an oxidation state: in a salt it's usually smaller, and in an alloy it also counts how the atoms share the space.", "Our own script averages the atoms' charges, and gives any maximum of the density on a bond between two like atoms of a non-metal or metalloid to those atoms.", "Electrons between the atoms, as in an electride, count as an atom's unless the density has a maximum there."], "values": {"mean_charges_e": {"Nb": 1.0, "Cu": -0.09, "Ge": -0.54, "Si": -0.36}, "mean_basin_volumes_Å3": {"Nb": 14.2, "Cu": 12.1, "Ge": 16.5, "Si": 15.5}}, "structure": {"origin_choice": 2, "cell": {"a": 3.617, "c": 8.903}, "sites": [["Nb", "2c", 0.25, 0.25, 0.2787], ["Cu", "2a", 0.75, 0.25, 0], ["Ge", "2c", 0.25, 0.25, 0.8123], ["Si", "2b", 0.75, 0.25, 0.5]], "relaxed_in": "r²SCAN", "starting_structure": "a calculated one from the Open Quantum Materials Database"}, "ground_state": {"method": "r²SCAN", "program": "our DFT code", "energy_above_hull_meV_per_atom": 24, "magnetic_order": "none"}, "run_times": {"this_property": ["Our DFT code, r²SCAN single point with Bader charges (8 atoms, 768 k-points): 22 s on 4 vCPUs (AMD EPYC)."]}}